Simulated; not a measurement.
{"formula": "PtSe", "space_group": "R-3m", "property": "plasma frequency and Fermi velocity", "method": {"name": "r²SCAN+rVV10", "program": "The DFT code and BoltzTraP2 26.3.1", "known_error": "In our tests on 28 metals, its plasma frequencies missed the measured ones by 13% in the median and were mostly too high, most of all in the magnets Fe and FeSn, at 1.7 and 2.6 times the measured."}, "notes": ["BoltzTraP2 interpolated the bands from 290 irreducible k-points. The sums over the Fermi surface are at 300 K, without spin–orbit coupling. The plasma frequency is Drude's, unscreened. All electrons are taken to have one mean free path λ, which isn't calculated. Correlations that make electrons heavier are left out."], "caution": "The crystal's structure or ground state is in some doubt; see the notes after the results.", "structure": {"cell": {"a": 3.743, "c": 19.433}, "sites": [["Pt", "6c", 0, 0, 0.1256], ["Se", "6c", 0, 0, 0.4007]], "relaxed_in": "r²SCAN+rVV10", "starting_structure": "a calculated one from the Alexandria database"}, "values": {"plasma_frequency_eV": 5.81, "rms_fermi_velocity_1e5_m_per_s": 7.06, "resistivity_times_mean_free_path_1e-16_ohm_m2": 10.7, "lowest_plasma_frequency_eV": 4.61, "highest_plasma_frequency_eV": 6.32, "resistivity_times_mean_free_path_along_best_axis_1e-16_ohm_m2": 9.16, "resistivity_times_mean_free_path_along_worst_axis_1e-16_ohm_m2": 16.1}, "ground_state": {"method": "r²SCAN+rVV10", "program": "dft", "energy_above_hull_meV_per_atom": 65, "magnetic_order": "none"}, "notes_on_the_results": {"notes": ["The plasma frequency is 6.32 eV in the ab plane and 4.61 along c, with a root mean square of 5.81. On their own k-mesh, these sums have 0.51 states per eV and atom at the Fermi level.", "The resistivity times λ is 9.16 × 10⁻¹⁶ Ω m² in the ab plane and 16.1 along c, with a harmonic mean of 10.7.", "The remaining notes are on the crystal's structure and ground state.", "Another structure of this formula, one built by analogy with a form of PdSe, in space group P4_2/m, lies 40 meV per atom below the crystal."]}, "run_times": {"this_property": ["r²SCAN+rVV10 single point with band energies, 3 runs (4 atoms, 578 k-points): from 10 s (bands at 132 k-points) to 19 s (bands at 320 k-points) on 4 vCPUs (AMD EPYC), summing to 43 s.", "BoltzTraP2, band interpolation and Boltzmann transport, 2 runs (4 atoms, 4 bands): 8 s (132 irreducible k-points) and 11 s (290 irreducible k-points) on 4 vCPUs (AMD EPYC).", "Together these used 4.1 vCPU-minutes."]}}